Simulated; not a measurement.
{"material": "Ba₀.₅Pb₀.₅Sn₀.₇₅Ti₀.₂₅O₃/BaHf₀.₅Sn₀.₅O₃ on Ba₀.₅Pb₀.₅Sn₀.₇₅Ti₀.₂₅O₃(001)", "family": "junctions of perovskite oxides", "design": {"substrate": "Ba0.5Pb0.5Sn0.75Ti0.25O3", "face": "001", "first": "Ba0.5Pb0.5Sn0.75Ti0.25O3", "second": "BaHf0.5Sn0.5O3"}, "junction": "Ba₀.₅Pb₀.₅Sn₀.₇₅Ti₀.₂₅O₃/BaHf₀.₅Sn₀.₅O₃ on Ba₀.₅Pb₀.₅Sn₀.₇₅Ti₀.₂₅O₃(001)", "structure": "perovskite", "substrate": "Ba₀.₅Pb₀.₅Sn₀.₇₅Ti₀.₂₅O₃", "face": "(001)", "method": {"program": "dft", "version": "0.2.0 for most permittivities and relaxations of superlattices", "settings": "PAW at 520 eV. Each layer is relaxed in r²SCAN as a strained bulk crystal. Its band edges are those of a dielectric-dependent hybrid, which is PBE0 with its share of exact exchange set once to the inverse of the layer's electronic permittivity in r²SCAN. r²SCAN adds the shifts from a finer k-mesh and from spin–orbit coupling. The potentials at the atoms of an r²SCAN superlattice line up the two layers, whose middles are held while the interfaces relax, and the barriers are the mean of its two interfaces'."}, "check_against_measurements": {"summary": "The barrier for holes was compared with five measured junctions (Schafranek et al., 2011; Treske et al., 2015; Baniecki et al., 2017; Kim et al., 2019; Hoffmann et al., 2026), which are too few for a verdict. Two of the five are photoemission values that their authors think 0.3 and 0.4 eV too small, and two more junctions were left out since laboratories disagree. Its mean error was 0.58 eV in a value, more than the measured values' mean size of 0.34 eV, and 0.43 eV in a change between two junctions, which beats predicting no change (0.73 eV) only through one of the five. Two barriers calculated as 1.1 eV were measured as 0.16 and 0.30 eV, and one calculated as −0.54 eV as 0.15 eV. HSE06, which hadn't been chosen beforehand, did better on the same five, with 0.37 eV in a value and 0.16 eV in a change. The barrier for electrons did worse than predicting no change, with a mean error of 1.2 eV on six junctions, whose values were derived from valence offsets and gaps, or from tunnelling fits that their authors call underestimates (Kim et al., 2017 and 2019; Cho et al., 2021). Alloys and the gaps are unchecked.", "properties": {"barrier for holes": {"bar": "missed, with too few cases, an error in a change of 0.43 eV, against a bar of 0.35 and 0.73 for predicting no change, and an error in a value of 0.58 eV, against a bar of 0.17", "least_change_taken_as_resolved": "0.75 eV"}}, "failed": {"barrier for electrons": "an error in a change of 0.83 eV, against a bar of 0.13 and 0.27 for predicting no change"}}, "warnings": "An alloy is one small ordered cell, the interfaces are undoped, and the atoms don't vibrate. Whether a layer could be grown, or would relax its strain, separate or take another structure, is untested. Each bulk layer keeps a centre of inversion, so a ferroelectric is calculated unpolarised. The superlattice's free planes can polarise. In five junctions with a titanate, barring their moves in the plane changed the r²SCAN line-up by up to 0.05 eV. Relaxed in the DFT code's r²SCAN, eleven alloys' lattice constants lay from 0.1% below to 0.8% above the interpolated ones, so an alloy's strains can be out by that much. Two B cations in equal amounts are in rock-salt order, whose gap may be far from a random alloy's. The layers share an AO plane at one interface and a BO₂ plane at the other, and the barriers are the mean of the two. Those planes leave no charge even where the cations' valences differ, so any electron gas is left out.", "definitions": "The barrier for electrons is the second layer's conduction edge less the first's, and that for holes is the first's valence edge less the second's. Of the four methods, the last is the result, and the only one that the check against measurements speaks of. The substrate only sets the lattice in the plane. Strain is positive under tension, against a lattice that in an alloy is interpolated linearly between calculated ones.", "barriers_from_the_first_layer_into_the_second_eV": {"r²SCAN": {"electrons": 2.034, "holes": 0.113}, "HSE06": {"electrons": 2.028, "holes": 0.37}, "dielectric-dependent hybrid": {"electrons": 2.183, "holes": 0.599}, "that hybrid with spin–orbit coupling": {"electrons": 2.257, "holes": 0.605}}, "calculated_alignment": "straddling (type I)", "layers": [{"material": "Ba₀.₅Pb₀.₅Sn₀.₇₅Ti₀.₂₅O₃", "is_an_ordered_model_of_an_alloy": true, "strains_along_the_cell_vectors_in_the_plane_percent": [0.0, 0.0], "principal_strains_in_the_plane_percent": [0.0, 0.0], "strain_along_the_growth_percent": 0.49, "mean_bonds_A": {"Sn–O": 2.063, "Ti–O": 1.989}, "mean_B_O_B_angles_degrees": {"in the plane": 171.6, "across the plane": 170.8}, "electronic_permittivity_r2scan": 5.18, "share_of_exact_exchange": 0.193, "orbitals_of_the_edges_r2scan": {"valence": {"O 2p": 0.715, "Sn 5p": 0.012, "Pb 6s": 0.259, "Pb 6p": 0.009}, "conduction": {"O 2s": 0.148, "O 2p": 0.173, "Sn 5s": 0.431, "Ti 4s": 0.013, "Ti 3d": 0.174, "Ba 6s": 0.018, "Pb 6s": 0.016, "Pb 6p": 0.023}}, "gap_eV": {"r²SCAN": 3.059, "HSE06": 3.8, "dielectric-dependent hybrid": 4.04, "that hybrid with spin–orbit coupling": 3.966}, "structure_before_relaxing_A": {"symbols": ["O", "O", "O", "O", "O", "O", "O", "O", "O", "O", "O", "O", "Sn", "Sn", "Sn", "Ti", "Ba", "Pb", "Ba", "Pb"], "cell": [[5.752, 0.0, 0.0], [0.0, 5.752, 0.0], [0.0, 0.0, 8.135]], "positions": [[1.2942, 1.5818, -0.203364], [4.1702, 1.2942, 0.203364], [1.5818, 4.4578, -0.203364], [4.4578, 4.1702, 0.203364], [0.287616, 0.0, 2.03375], [2.588384, 2.876, 2.03375], [1.2942, 1.5818, 4.270864], [4.1702, 1.2942, 3.864136], [1.5818, 4.4578, 4.270864], [4.4578, 4.1702, 3.864136], [-0.287616, 0.0, 6.10125], [3.163616, 2.876, 6.10125], [0.0, 0.0, 0.0], [2.876, 2.876, 0.0], [0.0, 0.0, 4.0675], [2.876, 2.876, 4.0675], [2.876, 0.0, 2.03375], [0.0, 2.876, 2.03375], [2.876, 0.0, 6.10125], [0.0, 2.876, 6.10125]]}, "structure_after_relaxing_A": {"symbols": ["O", "O", "O", "O", "O", "O", "O", "O", "O", "O", "O", "O", "Sn", "Sn", "Sn", "Ti", "Ba", "Pb", "Ba", "Pb"], "cell": [[5.752, 0.0, 0.0], [0.0, 5.752, 0.0], [-0.014514, -0.012343, 8.174706]], "positions": [[1.250065, 1.600053, 8.095677], [4.15017, 1.274654, -0.030338], [1.587316, 4.465003, 8.205044], [4.487421, 4.139604, 0.079029], [0.047638, 0.17986, 2.052051], [2.749996, 2.809029, 2.097155], [1.479481, 1.452137, 4.15301], [4.293841, 1.487474, 4.107109], [1.443645, 4.252183, 4.067597], [4.258005, 4.28752, 4.021696], [5.689847, -0.192203, 6.122655], [2.987489, 2.930628, 6.077551], [-0.0, 0.0, -0.0], [2.876, 2.876, -0.0], [-0.007257, -0.006171, 4.087353], [2.868743, 2.869829, 4.087353], [2.900947, -0.018312, 2.083807], [0.153998, 2.767966, 2.088062], [2.836539, 0.00597, 6.090899], [-0.168513, 2.971691, 6.086644]]}}, {"material": "BaHf₀.₅Sn₀.₅O₃", "is_an_ordered_model_of_an_alloy": true, "strains_along_the_cell_vectors_in_the_plane_percent": [-2.09, -2.09], "principal_strains_in_the_plane_percent": [-2.09, -2.09], "strain_along_the_growth_percent": 1.29, "mean_bonds_A": {"Hf–O": 2.062, "Sn–O": 2.052}, "mean_B_O_B_angles_degrees": {"in the plane": 179.9, "across the plane": 180.0}, "electronic_permittivity_r2scan": 4.2, "share_of_exact_exchange": 0.238, "orbitals_of_the_edges_r2scan": {"valence": {"O 2p": 1.0}, "conduction": {"O 2s": 0.267, "O 2p": 0.135, "Hf 5s": 0.005, "Hf 6s": 0.105, "Sn 5s": 0.312, "Ba 5s": 0.022, "Ba 6s": 0.154}}, "gap_eV": {"r²SCAN": 5.207, "HSE06": 6.198, "dielectric-dependent hybrid": 6.822, "that hybrid with spin–orbit coupling": 6.828}, "structure_before_relaxing_A": {"symbols": ["O", "O", "O", "O", "O", "O", "O", "O", "O", "O", "O", "O", "Hf", "Sn", "Sn", "Hf", "Ba", "Ba", "Ba", "Ba"], "cell": [[5.752, 0.0, 0.0], [0.0, 5.752, 0.0], [0.0, 0.0, 8.414143]], "positions": [[1.2942, 1.5818, -0.210366], [4.1702, 1.2942, 0.210366], [1.5818, 4.4578, -0.210366], [4.4578, 4.1702, 0.210366], [0.287583, 0.0, 2.103536], [2.588417, 2.876, 2.103536], [1.2942, 1.5818, 4.417438], [4.1702, 1.2942, 3.996705], [1.5818, 4.4578, 4.417438], [4.4578, 4.1702, 3.996705], [-0.287583, 0.0, 6.310607], [3.163583, 2.876, 6.310607], [0.0, 0.0, 0.0], [2.876, 2.876, 0.0], [0.0, 0.0, 4.207071], [2.876, 2.876, 4.207071], [2.876, 0.0, 2.103536], [0.0, 2.876, 2.103536], [2.876, 0.0, 6.310607], [0.0, 2.876, 6.310607]]}, "structure_after_relaxing_A": {"symbols": ["O", "O", "O", "O", "O", "O", "O", "O", "O", "O", "O", "O", "Hf", "Sn", "Sn", "Hf", "Ba", "Ba", "Ba", "Ba"], "cell": [[5.752, 0.0, 0.0], [0.0, 5.752, 0.0], [-0.000273, 0.0, 8.415336]], "positions": [[1.442325, 1.4457, 8.415388], [4.306273, 1.442587, -4.9e-05], [1.445454, 4.309413, 8.415386], [4.309402, 4.3063, -5.2e-05], [-0.000202, 0.000103, 2.102088], [2.876065, 2.876103, 2.10558], [1.430137, 1.433413, 4.207619], [4.318462, 1.4303, 4.20772], [1.433265, 4.3217, 4.207616], [4.32159, 4.318587, 4.207718], [5.751929, -0.000103, 6.313248], [2.875662, 2.875897, 6.309756], [0.0, 0.0, -0.0], [2.876, 2.876, -0.0], [-0.000136, 0.0, 4.207668], [2.875864, 2.876, 4.207668], [2.87597, -4.4e-05, 2.103818], [-0.000106, 2.875956, 2.10385], [2.875757, 4.4e-05, 6.311518], [-0.000167, 2.876044, 6.311486]]}}], "superlattice": {"thicknesses_A": {"Ba₀.₅Pb₀.₅Sn₀.₇₅Ti₀.₂₅O₃": 22.5, "BaHf₀.₅Sn₀.₅O₃": 27.3}, "atoms_held": [1, 3, 6, 8, 11, 14, 17, 20, 23, 26, 29, 31, 34, 36, 39, 42, 45, 48, 51, 53, 56, 59, 63, 66, 70, 73, 76, 79, 82, 85, 89, 92, 95, 98, 102, 105, 108, 111, 115, 118], "structure_before_relaxing_A": {"symbols": ["O", "O", "O", "O", "O", "O", "O", "O", "O", "O", "O", "O", "O", "O", "O", "O", "O", "O", "O", "O", "O", "O", "O", "O", "O", "O", "O", "O", "O", "O", "O", "O", "O", "Sn", "Sn", "Sn", "Sn", "Sn", "Sn", "Sn", "Sn", "Ti", "Ti", "Ti", "Ba", "Ba", "Ba", "Pb", "Pb", "Pb", "Ba", "Ba", "Pb", "Pb", "Pb", "O", "O", "O", "O", "O", "O", "O", "O", "O", "O", "O", "O", "O", "O", "O", "O", "O", "O", "O", "O", "O", "O", "O", "O", "O", "O", "O", "O", "O", "O", "O", "O", "O", "O", "O", "O", "O", "O", "O", "Hf", "Hf", "Hf", "Sn", "Sn", "Sn", "Sn", "Sn", "Sn", "Sn", "Hf", "Hf", "Hf", "Ba", "Ba", "Ba", "Ba", "Ba", "Ba", "Ba", "Ba", "Ba", "Ba", "Ba", "Ba", "Ba"], "cell": [[5.752, 0.0, 0.0], [0.0, 5.752, 0.0], [-0.040801, -0.033943, 49.830284]], "positions": [[1.223778, 1.578453, 49.751254], [1.250065, 1.600053, 8.095677], [1.235551, 1.58771, 16.270383], [4.135656, 1.262311, 8.144368], [4.121142, 1.249968, 16.319074], [1.60183, 4.477346, 0.030338], [1.587316, 4.465003, 8.205044], [1.572802, 4.45266, 16.37975], [4.472907, 4.127261, 8.253735], [4.458393, 4.114918, 16.428441], [0.047638, 0.17986, 2.052051], [0.033124, 0.167517, 10.226757], [0.01861, 0.155174, 18.401463], [2.749996, 2.809029, 2.097155], [2.735482, 2.796686, 10.271861], [2.720968, 2.784343, 18.446567], [1.479481, 1.452137, 4.15301], [1.464967, 1.439794, 12.327716], [1.450453, 1.427451, 20.502422], [4.293841, 1.487474, 4.107109], [4.279327, 1.475131, 12.281815], [4.264813, 1.462788, 20.456521], [1.443645, 4.252183, 4.067597], [1.429131, 4.23984, 12.242303], [1.414617, 4.227497, 20.417009], [4.258005, 4.28752, 4.021696], [4.243491, 4.275177, 12.196402], [4.228977, 4.262834, 20.371108], [5.689847, 5.559797, 6.122655], [5.675333, 5.547454, 14.297361], [2.987489, 2.930628, 6.077551], [2.972975, 2.918285, 14.252257], [2.958461, 2.905942, 22.426963], [0.0, -0.0, 0.0], [5.737486, 5.739657, 8.174706], [5.722972, 5.727314, 16.349412], [2.861486, 2.863657, 8.174706], [2.846972, 2.851314, 16.349412], [5.744743, 5.745829, 4.087353], [5.730229, 5.733486, 12.262059], [5.715715, 5.721143, 20.436765], [2.868743, 2.869829, 4.087353], [2.854229, 2.857486, 12.262059], [2.839715, 2.845143, 20.436765], [2.900947, 5.733688, 2.083807], [2.886433, 5.721345, 10.258513], [2.871919, 5.709002, 18.433219], [0.153998, 2.767966, 2.088062], [0.139484, 2.755623, 10.262768], [0.12497, 2.74328, 18.437474], [2.836539, 0.00597, 6.090899], [2.822025, -0.006373, 14.265605], [5.583487, 2.971691, 6.086644], [5.568973, 2.959348, 14.26135], [5.554459, 2.947005, 22.436056], [1.402616, 1.411757, 24.584327], [1.402343, 1.411757, 32.999663], [1.40207, 1.411757, 41.414999], [4.266291, 1.408644, 24.584226], [4.266018, 1.408644, 32.999562], [4.265745, 1.408644, 41.414898], [4.265472, 1.408644, 49.830234], [1.405745, 4.27547, 24.584325], [1.405472, 4.27547, 32.999661], [1.405199, 4.27547, 41.414997], [4.26942, 4.272357, 24.584223], [4.269147, 4.272357, 32.999559], [4.268874, 4.272357, 41.414895], [4.268601, 4.272357, 49.830231], [5.711816, 5.71816, 26.686363], [5.711543, 5.71816, 35.101699], [5.71127, 5.71816, 43.517035], [2.836083, 2.84216, 26.689855], [2.83581, 2.84216, 35.105191], [2.835537, 2.84216, 43.520527], [1.390155, 1.39947, 28.791894], [1.389882, 1.39947, 37.20723], [1.389609, 1.39947, 45.622566], [4.27848, 1.396357, 28.791995], [4.278207, 1.396357, 37.207331], [4.277934, 1.396357, 45.622667], [1.393283, 4.287757, 28.791891], [1.39301, 4.287757, 37.207227], [1.392737, 4.287757, 45.622563], [4.281608, 4.284644, 28.791993], [4.281335, 4.284644, 37.207329], [4.281062, 4.284644, 45.622665], [5.71222, 5.717954, 22.482187], [5.711947, 5.717954, 30.897523], [5.711674, 5.717954, 39.312859], [5.711401, 5.717954, 47.728195], [2.83568, 2.841954, 30.894031], [2.835407, 2.841954, 39.309367], [2.835134, 2.841954, 47.724703], [5.712018, 5.718057, 24.584275], [5.711745, 5.718057, 32.999611], [5.711472, 5.718057, 41.414947], [2.836018, 2.842057, 24.584275], [2.835745, 2.842057, 32.999611], [2.835472, 2.842057, 41.414947], [2.876, 2.876, -0.0], [5.711882, 5.718057, 28.791943], [5.711609, 5.718057, 37.207279], [5.711336, 5.718057, 45.622615], [2.835882, 2.842057, 28.791943], [2.835609, 2.842057, 37.207279], [2.835336, 2.842057, 45.622615], [2.835988, 5.718013, 26.688093], [2.835715, 5.718013, 35.103429], [2.835442, 5.718013, 43.518765], [5.711912, 2.842013, 26.688125], [5.711639, 2.842013, 35.103461], [5.711366, 2.842013, 43.518797], [2.836048, 5.718101, 22.480457], [2.835775, 5.718101, 30.895793], [2.835502, 5.718101, 39.311129], [2.835229, 5.718101, 47.726465], [5.711851, 2.842101, 30.895761], [5.711578, 2.842101, 39.311097], [5.711305, 2.842101, 47.726433]]}, "structure_after_relaxing_A": {"symbols": ["O", "O", "O", "O", "O", "O", "O", "O", "O", "O", "O", "O", "O", "O", "O", "O", "O", "O", "O", "O", "O", "O", "O", "O", "O", "O", "O", "O", "O", "O", "O", "O", "O", "Sn", "Sn", "Sn", "Sn", "Sn", "Sn", "Sn", "Sn", "Ti", "Ti", "Ti", "Ba", "Ba", "Ba", "Pb", "Pb", "Pb", "Ba", "Ba", "Pb", "Pb", "Pb", "O", "O", "O", "O", "O", "O", "O", "O", "O", "O", "O", "O", "O", "O", "O", "O", "O", "O", "O", "O", "O", "O", "O", "O", "O", "O", "O", "O", "O", "O", "O", "O", "O", "O", "O", "O", "O", "O", "O", "Hf", "Hf", "Hf", "Sn", "Sn", "Sn", "Sn", "Sn", "Sn", "Sn", "Hf", "Hf", "Hf", "Ba", "Ba", "Ba", "Ba", "Ba", "Ba", "Ba", "Ba", "Ba", "Ba", "Ba", "Ba", "Ba"], "cell": [[5.752, 0.0, 0.0], [0.0, 5.752, 0.0], [-0.040801, -0.033943, 49.830284]], "positions": [[1.328357, 1.460695, 49.850571], [1.250065, 1.600053, 8.095677], [1.301142, 1.516328, 16.264806], [4.135656, 1.262311, 8.144368], [4.159534, 1.282138, 16.351228], [1.458112, 4.345635, 0.027333], [1.587316, 4.465003, 8.205044], [1.574583, 4.445603, 16.357783], [4.472907, 4.127261, 8.253735], [4.451081, 4.114738, 16.415731], [-0.035569, 0.113192, 2.045535], [0.033124, 0.167517, 10.226757], [-0.022267, -0.074585, 18.418479], [2.749365, 2.83465, 2.100179], [2.735482, 2.796686, 10.271861], [2.974919, 2.835267, 18.458097], [1.37529, 1.490795, 4.095234], [1.464967, 1.439794, 12.327716], [1.512942, 1.417732, 20.453455], [4.209991, 1.459301, 4.113001], [4.279327, 1.475131, 12.281815], [4.328314, 1.471977, 20.485992], [1.379438, 4.240166, 4.038537], [1.429131, 4.23984, 12.242303], [1.506493, 4.264644, 20.450762], [4.191031, 4.300451, 4.062819], [4.243491, 4.275177, 12.196402], [4.339076, 4.213579, 20.437353], [5.739739, 5.671544, 6.1138], [5.675333, 5.547454, 14.297361], [2.724078, 2.906096, 6.06664], [2.972975, 2.918285, 14.252257], [2.970603, 2.859255, 22.42734], [-0.0208, -0.006282, -0.021132], [5.737486, 5.739657, 8.174706], [5.732248, 5.735096, 16.357931], [2.861486, 2.863657, 8.174706], [2.808632, 2.849087, 16.343439], [5.72559, 5.7311, 4.076051], [5.730229, 5.733486, 12.262059], [5.733669, 5.730732, 20.457476], [2.96624, 2.87451, 4.079187], [2.854229, 2.857486, 12.262059], [2.722121, 2.843532, 20.458473], [2.873603, 5.736888, 2.031158], [2.886433, 5.721345, 10.258513], [2.841297, 5.733689, 18.425722], [0.28401, 2.776785, 2.125334], [0.139484, 2.755623, 10.262768], [-0.331159, 2.926174, 18.464274], [2.866137, -0.008119, 6.096595], [2.822025, -0.006373, 14.265605], [5.988804, 2.871757, 6.046276], [5.568973, 2.959348, 14.26135], [5.393036, 2.83489, 22.367353], [1.448598, 1.381206, 24.6009], [1.402343, 1.411757, 32.999663], [1.396463, 1.414261, 41.419518], [4.287745, 1.435006, 24.539671], [4.266018, 1.408644, 32.999562], [4.259833, 1.404531, 41.412205], [4.194635, 1.341191, 49.752274], [1.424785, 4.288764, 24.611382], [1.405472, 4.27547, 32.999661], [1.406054, 4.277785, 41.421844], [4.261194, 4.285811, 24.559087], [4.269147, 4.272357, 32.999559], [4.269531, 4.268237, 41.41477], [4.270753, 4.264688, 49.800657], [5.692887, 5.727187, 26.673741], [5.711543, 5.71816, 35.101699], [5.69689, 5.720076, 43.518758], [2.857986, 2.839795, 26.683017], [2.83581, 2.84216, 35.105191], [2.839651, 2.837538, 43.524718], [1.391507, 1.40136, 28.77884], [1.389882, 1.39947, 37.20723], [1.396516, 1.382389, 45.617604], [4.280326, 1.398733, 28.796858], [4.278207, 1.396357, 37.207331], [4.285557, 1.408515, 45.642554], [1.395033, 4.2912, 28.773542], [1.39301, 4.287757, 37.207227], [1.369052, 4.270413, 45.60662], [4.284241, 4.286388, 28.792018], [4.281335, 4.284644, 37.207329], [4.257873, 4.299408, 45.634453], [5.740661, 5.7147, 22.483912], [5.717478, 5.71823, 30.89454], [5.711674, 5.717954, 39.312859], [5.733059, 5.705988, 47.73394], [2.831662, 2.84464, 30.891041], [2.835407, 2.841954, 39.309367], [2.79958, 2.850434, 47.733521], [5.72693, 5.720647, 24.576427], [5.711745, 5.718057, 32.999611], [5.707989, 5.71757, 41.415347], [2.823208, 2.846996, 24.578807], [2.835745, 2.842057, 32.999611], [2.833548, 2.841069, 41.415825], [2.886118, 2.873134, -0.010697], [5.712372, 5.72102, 28.785684], [5.711609, 5.718057, 37.207279], [5.704837, 5.7157, 45.621871], [2.838745, 2.843946, 28.785125], [2.835609, 2.842057, 37.207279], [2.826302, 2.840566, 45.625053], [2.839462, 5.720694, 26.685374], [2.835715, 5.718013, 35.103429], [2.829849, 5.716358, 43.520681], [5.713999, 2.846129, 26.660716], [5.711639, 2.842013, 35.103461], [5.706719, 2.840734, 43.5231], [2.828168, 5.719976, 22.512077], [2.836396, 5.719353, 30.891806], [2.835502, 5.718101, 39.311129], [2.824738, 5.713728, 47.728064], [5.712549, 2.843426, 30.889636], [5.711578, 2.842101, 39.311097], [5.701765, 2.839225, 47.756275]]}}, "run_times": ["r²SCAN relaxation of a strained layer in the DFT code, 4 runs (20 atoms): 43 to 113 s each on 16 vCPUs (AMD EPYC, Intel Xeon).", "r²SCAN bands and permittivity of a strained layer in the DFT code, 2 runs (20 atoms): 137 to 180 s each on 16 vCPUs (Intel Xeon).", "r²SCAN, HSE06, dielectric-dependent hybrid and spin–orbit levels of a strained layer in the DFT code, 2 runs (20 atoms): 330 to 348 s each on 16 vCPUs (Intel Xeon).", "r²SCAN relaxation of the superlattice (120 atoms): 738 s on 16 vCPUs (Intel Xeon)."]}